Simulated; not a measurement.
{"formula": "ScGeTe", "space_group": "P4/nmm", "property": "Bader charges", "method": {"name": "r²SCAN, with Bader's analysis of the density", "program": "our DFT code", "known_error": "In our tests on over 100 crystals, our DFT code's and VASP's mean charges of an element differed by 0.01 e in the median, and by about 0.3 e at most, in perchlorates, where our DFT code's match a calculation with all the electrons."}, "notes": ["A Bader charge is not an oxidation state: in a salt it's usually smaller, and in an alloy it also counts how the atoms share the space.", "Our own script averages the atoms' charges, and gives any maximum of the density on a bond between two like atoms of a non-metal or metalloid to those atoms.", "Electrons between the atoms, as in an electride, count as an atom's unless the density has a maximum there.", "The values leave out spin–orbit coupling."], "values": {"mean_charges_e": {"Sc": 1.58, "Ge": -0.58, "Te": -1.0}, "mean_basin_volumes_Å3": {"Sc": 11.5, "Ge": 22.6, "Te": 32.8}}, "structure": {"origin_choice": 2, "cell": {"a": 3.867, "c": 8.945}, "sites": [["Sc", "2c", 0.25, 0.25, 0.2532], ["Ge", "2a", 0.75, 0.25, 0], ["Te", "2c", 0.25, 0.25, 0.6318]], "relaxed_in": "r²SCAN", "starting_structure": "a calculated one from the Alexandria database"}, "ground_state": {"method": "r²SCAN", "program": "our DFT code", "energy_above_hull_meV_per_atom": 143, "magnetic_order": "none"}, "run_times": {"this_property": ["Our DFT code, r²SCAN single point with Bader charges (6 atoms, 648 k-points): 16 s on 4 vCPUs (AMD EPYC)."]}}